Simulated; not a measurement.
{"title": "Selective deposition: the packing of a layer of SiMe₃(NMe₂) [(dimethylamino)trimethylsilane] on bare Ru(10-10)", "series": [{"series": "Selective deposition: a layer of SiMe₃(NMe₂) [(dimethylamino)trimethylsilane] on each surface", "what_changes": "the surface"}, {"series": "Selective deposition: a layer of each inhibitor on bare Ru(10-10)", "what_changes": "the inhibitor"}], "layer": "a layer of SiC₅H₁₄N from SiMe₃(NMe₂), held by C–Ru and N–Ru bonds", "equation": "SiMe₃(NMe₂) → SiC₅H₁₄N* + ½ H₂", "notation": "A star marks what is bound to the surface.", "method": {"slab": "The slab was cut from the bulk crystal, with 8 atomic layers. The lowest 4 are held at the bulk's places. For this record DFT relaxed all but the 32 held atoms of the slab's 64 (Ru₆₄), in a periodic cell of 10.79 by 10.07 Å at 122° (0.92 nm²) that is 25 Å high.", "dft": "Plane-wave PAW DFT, with a cutoff of 510 eV (around which the plane waves fade out), a 3×3 mesh of k-points centred on Γ, Gaussian smearing of 0.2 eV and a dipole correction. Each gas is one molecule in a box, at the same cutoff. Structures were converged on r²SCAN+rVV10's own forces, nearly always to 0.04 eV/Å, and to 0.1 unless a doubt says otherwise, by our optimiser, in which a learned potential only chooses the next point. Each energy is then a single point with a search for lower electronic states, magnetic ones included. That search keeps the slab's magnetic order. The values in optB88-vdW, rev-vdW-DF2 and RPBE are such single points on r²SCAN+rVV10's structures, and not those methods' own minima or saddles. RPBE has no dispersion term, so can put a state that dispersion binds, as it does a large adsorbed molecule, far too high.", "form": "Its form is the product of a first reaction on the clean face: scission of one of its C–H bonds. Our rule on r²SCAN+rVV10's rates picked it as the likeliest to last, of the forms that were calculated. The hydrogen that it leaves on the face is taken to go as H₂, with no barrier calculated. The fragment may well go on to lose more, which this layer leaves out.", "search": "Molecules were added one at a time, from 309 starts in all, which the potential PET-MAD (PET-MAD-S 1.6, learned from r²SCAN without spin), with D3(BJ) added, relaxed and ranked. The molecules could change their sites, and evenly spaced starts were tried too. The best were also annealed from 450 K with a second learned potential. At each listed coverage DFT took a few steps from the best few of each search, and relaxed the lowest. A lower packing may exist."}, "known_errors": ["This method's transition states missed our check against measurements: r²SCAN+rVV10 put 18 of 19, mostly of small molecules on silicon and metals, lower against the gas than experiments do, and was off by 0.38 eV on average (76% of their mean size, or 3.7 decades in a rate at 250 °C), and rev-vdW-DF2 by 0.30 eV (59%). A second check judged r²SCAN+rVV10's mean errors by pass marks that we fixed beforehand. Its measurements are mostly of small molecules, and its desorptions mostly of weakly bound ones, near 200 K. The 55 free-energy barriers to desorption from metals were 22% off, mostly too high, which passes, but is no better than guessing one value for all (rev-vdW-DF2 was 30% off, mostly too low, and misses). Without Au and Ag r²SCAN+rVV10's error is 32%, which would miss. The 31 on bare oxides and graphite were 18% off, which passes (rev-vdW-DF2 was 29% off, and misses). The 20 prefactors of desorption were 1.5 decades off, mostly too high, which only just passes, but is no better than guessing one value for all. The 16 free-energy barriers to a first reaction on metals were 26% off, mostly too low, which misses (rev-vdW-DF2 was 26% off, mostly too low, and misses). The 14 free-energy barriers to a layer's decomposition on metals were 51% off, mostly too high, which misses, and is no better than guessing one value for all (rev-vdW-DF2 was 50% off, and misses). The worst was four times too high, in a perfect layer that left its fragments no free site, and 3 more layers gave no value. The 10 chances that a precursor reacts at a collision were 4.2 decades off, too high in 8, which misses, and is no better than guessing one value for all (rev-vdW-DF2 was 4.0 decades off, too high in 8, and misses). About half of those references are our estimates from the dose that saturates a face, whereas the calculation is for its best site. The 12 chances that H₂ or CH₄ reacts at a collision with a metal were 1.6 decades off, too high in 12, which passes (rev-vdW-DF2 was 1.0 decades off, too high in 10, and passes). The 43 full layers' densities were 27% off, which misses. On metals the outcome was right for 42 of 43 molecules that react on heating, and 18 of 27 that leave whole, which misses. Another 5 of its slowest cases hadn't ended. No rate was checked for a precursor of Mo, Ru or Hf, on a native oxide, or for any precursor on a layer.", "Of 30 random early layers that were searched again, twice as hard and from another seed, 28 (nine on conductors) were compared in r²SCAN+rVV10, as the other two had since been given another form. The full layer's count changed in 10 (36%), by one molecule in seven and by two in three, so its density is rough. At the same coverage the mean energy of adding moved by 0.05 eV on average (4% of its mean size), either way. The first molecule's moved by over 0.1 eV in five, and by 0.69 eV (32%) at most.", "In r²SCAN+rVV10 this slab is slightly lower with weak magnetic moments, which are probably an artefact of the functional.", "Every molecule takes one form, that of the first on the clean face, and counts only if it lies about as close to the face as that. Later reactions, such as further bonds to the face or cross-links, are left out, as are the barriers to adding each molecule. The cell holds a whole number of molecules, so the density comes in steps of 1.09 per nm². A real layer has disorder and gaps that so small a cell can't show.", "Energies are electronic ones, extrapolated to no smearing, with no zero-point, thermal or entropy terms and no spin–orbit coupling. They hold for this slab and coverage, and the slab's size wasn't varied for this case.", "These are calculated steps on ideal slabs, and no forecast of whether or where a film grows, even where the methods agree. A rule that we built on such steps called 22 of 50 published cases of selective deposition rightly (44%), where always saying “no selectivity” gets 25."], "doubts": ["Some of these results are doubtful; see the notes after them."], "coverages": {"about": "An energy of adding is the equation's, for each molecule that was added since the row before, and is negative where that is favourable. Heights are those of each molecule's top atom above the clean face's four highest heavy atoms. The hidden share and the widest opening (a circle's diameter) are of the molecules' van der Waals spheres, seen from straight above. The spacing is the mean distance to the nearest molecule's foot. Charges are Bader's, for each molecule's largest fragment. All but the energies are r²SCAN+rVV10's.", "in_order": [{"molecules": 0, "per_nm2": 0.0, "dipole_e_Å": 0.01, "cell's_moment_muB": 0.0, "work_function_eV": 4.86}, {"molecules": 1, "per_nm2": 1.1, "energy_of_adding_eV": {"r²SCAN+rVV10": -1.75, "rev-vdW-DF2": -1.53, "optB88-vdW": -1.42, "RPBE": 0.55}, "bonds_to_the_face": {"C–Ru": {"for_each_molecule": 3.0, "mean_Å": 2.29}, "N–Ru": {"for_each_molecule": 1.0, "mean_Å": 2.2}}, "heights_Å": [5.0], "spacing_Å": 10.1, "hidden_share": 0.48, "widest_opening_Å": 4.4, "charge_e": -0.33, "dipole_e_Å": 0.78, "cell's_moment_muB": 2.9, "work_function_eV": 3.34}, {"molecules": 2, "per_nm2": 2.2, "is": "the full layer", "bonds_to_the_face": {"C–Ru": {"for_each_molecule": 1.0, "mean_Å": 2.13}, "N–Ru": {"for_each_molecule": 0.5, "mean_Å": 2.24}}, "heights_Å": [5.4, 6.3], "spacing_Å": 4.9, "hidden_share": 0.79, "widest_opening_Å": 3.9, "charge_e": -0.31, "dipole_e_Å": 0.75, "cell's_moment_muB": 0.4, "work_function_eV": 3.41}, {"molecules": 3, "per_nm2": 3.3, "is": "one more than the full layer", "bonds_to_the_face": {"C–Ru": {"for_each_molecule": 1.3, "mean_Å": 2.21}, "N–Ru": {"for_each_molecule": 0.3, "mean_Å": 2.25}}, "heights_Å": [5.4, 6.0, 6.8], "spacing_Å": 4.3, "hidden_share": 1.0, "widest_opening_Å": 0.0, "charge_e": -0.33, "dipole_e_Å": 0.72, "cell's_moment_muB": 0.6, "work_function_eV": 3.47}]}, "full_layer": {"criterion": "By our own criterion the layer is full once further molecules would each gain over 1.3 eV less than the first, on average. That is, roughly and within bounds of our own, how much more weakly a molecule could bind and still be taken up and stay at 200 °C.", "molecules": 2, "per_nm2": 2.2, "count_by_each_method_among_the_listed_coverages": {"r²SCAN+rVV10": 2, "rev-vdW-DF2": 2, "optB88-vdW": 2, "RPBE": 2}}, "values": [{"quantity": "the energy of adding the first molecule", "eV": {"r²SCAN+rVV10": -1.75, "rev-vdW-DF2": -1.53, "optB88-vdW": -1.42, "RPBE": 0.55}, "agreement": "The slab's 3 methods with dispersion agree on the sign, and span 0.33 eV, or 19% of r²SCAN+rVV10's value. RPBE, without dispersion, has the opposite sign to r²SCAN+rVV10."}, {"quantity": "the mean energy of adding a molecule, up to the full layer", "eV": {"r²SCAN+rVV10": -1.18, "rev-vdW-DF2": -1.0, "optB88-vdW": -1.1, "RPBE": 0.79}, "agreement": "The slab's 3 methods with dispersion agree on the sign, and span 0.18 eV, or 15% of r²SCAN+rVV10's value. RPBE, without dispersion, has the opposite sign to r²SCAN+rVV10."}], "notes": ["optB88-vdW's values are less sure, since the program warned of the cell with 3 molecules (density in vacuum).", "In optB88-vdW the atoms' moments differ much from r²SCAN+rVV10's in the clean slab, the cell with 1 molecule, the cell with 2 molecules, the cell with 3 molecules and the layer with a hole.", "rev-vdW-DF2's values are less sure, since the program warned of the cell with 3 molecules (density in vacuum).", "In rev-vdW-DF2 the atoms' moments differ much from r²SCAN+rVV10's in the clean slab, the cell with 1 molecule, the cell with 2 molecules, the cell with 3 molecules and the layer with a hole.", "RPBE's values are less sure, since the program warned of the cell with 3 molecules (density in vacuum).", "In RPBE the atoms' moments differ much from r²SCAN+rVV10's in the clean slab, the cell with 1 molecule, the cell with 2 molecules, the cell with 3 molecules and the layer with a hole."], "structure": {"about": "The full layer as r²SCAN+rVV10 relaxed it, in Å, without the hydrogens on carbon. The vacuum lies along +z.", "cell_in_the_plane": [[10.79, 0.0], [-5.39, 8.5]], "molecules": ["Si 4.17 2.24 16.69; C 2.65 2.89 15.87; C 4.56 0.41 16.59; C 4.11 2.62 18.53; C 5.60 4.53 16.49; N 5.61 3.13 16.00; C 6.89 2.53 16.41", "Si 4.97 8.07 16.86; C 6.37 7.80 15.62; C 3.24 7.52 16.36; C 4.82 9.91 17.20; C 6.66 7.45 18.94; N 5.38 7.19 18.30; C 4.43 6.59 19.21"], "atoms_of_the_face_that_they_are_bonded_to": "Ru 5.44 7.45 13.72; Ru 2.70 3.22 13.79; Ru 5.42 3.16 13.77"}, "notes_on_the_results": {"doubts": ["The program warned of the cell with 3 molecules (density in vacuum, unconfirmed state)."]}, "run_times": ["search for a layer's packing with the learned potential PET-MAD and D3(BJ), 4 runs (85 to 148 atoms): 221 to 825 s each on 32 vCPUs (AMD EPYC).", "r²SCAN+rVV10 relaxation, with the learned potential PET-MAD choosing the steps, 8 runs (64 to 106 atoms): 106 to 2,158 s each on 16 vCPUs (AMD EPYC, Intel Xeon).", "r²SCAN+rVV10 single point, with a search for lower electronic states, 11 runs (64 to 127 atoms): 519 to 8,808 s each on 16 vCPUs (AMD EPYC, Intel Xeon).", "anneals by molecular dynamics, and relaxations with a learned potential, and not DFT, 3 runs (85 to 127 atoms): 55 to 92 s each on one shared H100.", "r²SCAN+rVV10 start of a relaxation, with the learned potential PET-MAD choosing the steps, 15 runs (85 to 127 atoms): 171 to 799 s each on 16 vCPUs (AMD EPYC, Intel Xeon).", "r²SCAN+rVV10 relaxation, with the learned potential PET-MAD choosing the steps (127 atoms): 552 s on 32 vCPUs (AMD EPYC).", "r²SCAN+rVV10 single point, with a search for lower electronic states (127 atoms): 1,776 s on 32 vCPUs (AMD EPYC).", "r²SCAN+rVV10 relaxation of a molecule in the DFT code, with the learned potential PET-MAD choosing the steps, 2 runs (2 to 22 atoms): 13 to 45 s each on 8 vCPUs (AMD EPYC).", "r²SCAN+rVV10 single point of a molecule in the DFT code, with a search for lower electronic states, 2 runs (2 to 22 atoms): 14 to 36 s each on 8 vCPUs (AMD EPYC).", "search for a layer's weakest molecule with the learned potential PET-MAD and D3(BJ) (106 atoms): 42 s on 16 vCPUs (AMD EPYC).", "rev-vdW-DF2 single point, with a search for lower electronic states, 4 runs (64 to 106 atoms): 239 to 865 s each on 16 vCPUs (AMD EPYC, Intel Xeon).", "optB88-vdW single point, with a search for lower electronic states, 4 runs (64 to 106 atoms): 369 to 1,088 s each on 16 vCPUs (Intel Xeon).", "RPBE single point, with a search for lower electronic states, 4 runs (64 to 106 atoms): 368 to 878 s each on 16 vCPUs (Intel Xeon).", "rev-vdW-DF2 single point, with a search for lower electronic states (127 atoms): 201 s on 32 vCPUs (AMD EPYC).", "optB88-vdW single point, with a search for lower electronic states (127 atoms): 207 s on 32 vCPUs (AMD EPYC).", "RPBE single point, with a search for lower electronic states (127 atoms): 176 s on 32 vCPUs (AMD EPYC).", "rev-vdW-DF2 single point of a molecule in the DFT code, with a search for lower electronic states, 2 runs (2 to 22 atoms): 14 to 46 s each on 8 vCPUs (AMD EPYC).", "optB88-vdW single point of a molecule in the DFT code, with a search for lower electronic states, 2 runs (2 to 22 atoms): 14 to 47 s each on 8 vCPUs (AMD EPYC).", "RPBE single point of a molecule in the DFT code, with a search for lower electronic states, 2 runs (2 to 22 atoms): 7 to 24 s each on 8 vCPUs (AMD EPYC)."]}